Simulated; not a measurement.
{"formula": "Na2InVCl6", "space_group": "P1", "property": "electric field gradients and quadrupole couplings", "method": {"name": "r²SCAN+U+rVV10 (U = 1 eV on V)", "program": "dft", "known_error": "In our tests on 74 crystals, none a known magnet or with a U, 83 quadrupole couplings lay typically 10% from the measured ones, but small ones can be far off, and in four salts with nearly degenerate d orbitals Fe's Mössbauer splittings were mostly 1.6 to 3 times too large."}, "notes": ["The gradients are for atoms at rest. Vzz is the tensor's principal value of largest size. A coupling is the size of eQVzz/h, for the isotope's tabulated quadrupole moment Q (Stone, IAEA, INDC(NDS)-0833, 2021). A site's number counts its element's sites in the structure's order.", "Spin–orbit coupling is left out, which can move the gradients at and beside In. In our tests it moved some heavy elements' by next to nothing, and Bi's in Bi₂Se₃ by over half.", "The gradients are those of the magnetic state, whose order, uneven filling of the orbitals or slight distortion can give a site a gradient or an asymmetry that the structure's symmetry forbids. Where it makes a site's atoms differ, the largest is given. An NQR line leaves out the hyperfine field of that order, which would split it.", "The remaining notes are on the crystal's structure and ground state.", "In our tests on five chlorides and bromides, the gap in r²SCAN with a U was up to 1.5 eV too narrow.", "r²SCAN+U+rVV10 can choose the wrong magnetic order, or give one to a crystal that really has none.", "With a U, an order of the d orbitals can distort a crystal far more than it really does."], "caution": "The crystal's structure or ground state is in some doubt; see the notes after the results.", "structure": {"cell": {"a": 6.804, "b": 6.822, "c": 7.373, "alpha": 62.68, "beta": 62.89, "gamma": 60.28}, "sites": [["Na", "1a", 0, 0, 0], ["Na", "1a", 0.4745, 0.4753, 0.5735], ["In", "1a", 0.1908, 0.1896, 0.4242], ["V", "1a", 0.6678, 0.6675, 0.9964], ["Cl", "1a", 0.0361, 0.7297, 0.7864], ["Cl", "1a", 0.2907, 0.6264, 0.2323], ["Cl", "1a", 0.4513, 0.0307, 0.7826], ["Cl", "1a", 0.6291, 0.8465, 0.2321], ["Cl", "1a", 0.7392, 0.4486, 0.7798], ["Cl", "1a", 0.8431, 0.2904, 0.2337]], "relaxed_in": "r²SCAN+U+rVV10 (U = 1 eV on V)", "starting_structure": "a calculated one from the Alexandria database"}, "values": {"sites": {"Na1": {"Vzz_1e21_V_per_m2": 0.36, "asymmetry": 0.22, "isotope": "23Na", "quadrupole_coupling_size_MHz": 0.9, "highest_NQR_line_MHz": 0.454}, "Na2": {"Vzz_1e21_V_per_m2": -0.132, "asymmetry": 0.68, "isotope": "23Na", "quadrupole_coupling_size_MHz": 0.331, "highest_NQR_line_MHz": 0.178}, "In": {"Vzz_1e21_V_per_m2": 1.74, "asymmetry": 0.13, "isotope": "115In", "quadrupole_coupling_size_MHz": 32.5, "highest_NQR_line_MHz": 5.41}, "V": {"Vzz_1e21_V_per_m2": 6.96, "asymmetry": 0.39, "isotope": "51V", "quadrupole_coupling_size_MHz": 8.75, "highest_NQR_line_MHz": 1.85}, "Cl1": {"Vzz_1e21_V_per_m2": 9.33, "asymmetry": 0.14, "Vzz_axis": "towards a neighbouring V", "isotope": "35Cl", "quadrupole_coupling_size_MHz": 18.4, "highest_NQR_line_MHz": 9.25}, "Cl2": {"Vzz_1e21_V_per_m2": 8.2, "asymmetry": 0.17, "Vzz_axis": "towards a neighbouring V", "isotope": "35Cl", "quadrupole_coupling_size_MHz": 16.2, "highest_NQR_line_MHz": 8.13}, "Cl3": {"Vzz_1e21_V_per_m2": 9.31, "asymmetry": 0.57, "Vzz_axis": "towards a neighbouring V", "isotope": "35Cl", "quadrupole_coupling_size_MHz": 18.4, "highest_NQR_line_MHz": 9.68}, "Cl4": {"Vzz_1e21_V_per_m2": 8.06, "asymmetry": 0.29, "Vzz_axis": "towards a neighbouring V", "isotope": "35Cl", "quadrupole_coupling_size_MHz": 15.9, "highest_NQR_line_MHz": 8.07}, "Cl5": {"Vzz_1e21_V_per_m2": 9.65, "asymmetry": 0.49, "Vzz_axis": "towards a neighbouring V", "isotope": "35Cl", "quadrupole_coupling_size_MHz": 19.1, "highest_NQR_line_MHz": 9.9}, "Cl6": {"Vzz_1e21_V_per_m2": 8.36, "asymmetry": 0.29, "Vzz_axis": "towards a neighbouring V", "isotope": "35Cl", "quadrupole_coupling_size_MHz": 16.5, "highest_NQR_line_MHz": 8.38}}}, "ground_state": {"method": "r²SCAN+U+rVV10", "program": "dft", "energy_above_hull_meV_per_atom": 110, "magnetic_order": "ferromagnetic", "kind_of_order_is_decided_in_this_method": false}, "notes_on_the_results": {"notes": ["By Löwdin's projections, Cl1's p orbital along the axis of Vzz holds 1.75 electrons, and the two across it 1.92 each on average; Cl3's p orbital along the axis of Vzz holds 1.75 electrons, and the two across it 1.91 each on average; Cl5's p orbital along the axis of Vzz holds 1.75 electrons, and the two across it 1.92 each on average. These counts move charge from anions to cations, so they compare only between sites with like neighbours, and to about 0.03 electron. In our tests an imbalance of under 0.2 electron followed the gradient poorly.", "The remaining notes are on the crystal's structure and ground state.", "The crystal's structure is within 0.1 Å of space group R3.", "The crystal's relaxation began in space group R3 with 10 atoms in the primitive cell, and didn't keep that symmetry.", "The magnetic order is undecided, since the lowest states are too close to rank with confidence.", "The gap depends on the order: in r²SCAN+U+rVV10 and on the same k-points, another state, with opposed spins and no net moment, has a gap that is 0.09 eV wider.", "The electrons with a U may settle in several states, and this is the lowest that a search found in this cell."]}, "run_times": {"this_property": ["r²SCAN+U+rVV10 single point with electric field gradients (10 atoms, 180 k-points, spin-polarised): 1.7 min on 16 vCPUs (Intel Xeon).", "r²SCAN+U+rVV10 single point (10 atoms, 180 k-points, spin-polarised): 90 s on 16 vCPUs (Intel Xeon).", "Together these used 51 vCPU-minutes."]}}